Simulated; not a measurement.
{"fragment": "cyclo[C(CH2CH3)CH2CH2CH2CH]", "formula": "C7H12", "face": "CoSi₂(110)", "about": "Part of a network of reactions for the thermal atomic layer deposition of CoSi2 on itself. The slab was cut from the crystal at rev-vdW-DF2's lattice (a = 5.349 Å), and is 7.6 Å thick, with its lowest 60% of atoms held and Co and Si outermost. In rev-vdW-DF2 its surface energy is 16% above that of the lowest face that was tried, (111), at chemical potentials midway between those of the film's equilibria with its two neighbouring solids. In rev-vdW-DF2's tests of this slab with Cl, CO and an adatom, a finer k-mesh than the energies' moved an energy of adsorption by up to 0.03 eV (1.8%), a wider cell (where the site was the same) by 0.02 eV (1.3%), and more held layers by 0.03 eV (1.8%), where the percentages are of those energies' mean size.", "method": "Plane-wave PAW DFT. rev-vdW-DF2 made the structures and vibrations, from starts that learned potentials proposed, and r²SCAN+rVV10, optB88-vdW and RPBE are single points on those structures. optB88-vdW is close kin to rev-vdW-DF2, so their agreement shows little, and RPBE has no dispersion, so it binds large fragments too weakly. A star marks what is adsorbed. Each fragment is alone in its cell on a clean face, where a film that grows is crowded and rough. Energies are electronic, with no zero-point energy unless they say so. The slab is Co30Si60, with its lowest 54 atoms held, in a cell of 1.21 nm² by 25 Å, with a dipole correction. Its k-mesh is 2×2 shifted for structures and 3×3 shifted for energies, which are extrapolated from a Gaussian smearing of 0.2 eV. Each energy had a search for lower electronic states. rev-vdW-DF2's also tested for a magnet, and the other methods have spin only where it found one. Free molecules and solids were relaxed in rev-vdW-DF2 too, in cells and meshes of their own, and each method has one cutoff for them and the slab. Atoms count as bonded within 1.22 times the sum of their covalent radii plus 0.1 Å, and hollows of different stacking aren't told apart. Wavenumbers are with the slab held still, so by the reduced mass the stretch of a bond to one of its atoms is too low, by up to about half where that atom is much the lighter.", "search": "The learned potential PET-MAD relaxed 112 starts, which were made by docking it at random sites. It then tried 96 changes to the lowest. Another learned potential relaxed 144 more starts. DFT relaxed 5 of the proposed structures.", "known_errors": ["Against 9 binding energies of H, O and small molecules on Ru, Rh and Ir, derived from measurements, the mean absolute error was 0.33 eV (29% of the mean size) in rev-vdW-DF2, 0.49 (43%) in r²SCAN+rVV10, 0.33 (29%) in optB88-vdW and 0.29 (25%) in RPBE. In rev-vdW-DF2, all of them were too strong. RPBE's error is mostly that of NH₃ and two alkanes, which it binds too weakly or not at all. In rev-vdW-DF2, 7 differences between them of over 0.2 eV (0.61 on average) were 25% off, and 100% had the right sign. So rev-vdW-DF2 missed our pass mark (0.2 eV and 25%, with differences under 50% off and 85% right in sign). Trends between faces are barely tested. No measured case had a halogen, a precursor or a large ligand, or was on Mo or a compound.", "A random 75 early fragments were searched again, about three times as hard and from another seed. In rev-vdW-DF2 that found a state over 0.1 eV lower (3% of a mean formation energy) in 6 of them, by at most 0.8 eV. The larger ones among them had had about 50 to 65 starts on PET-MAD, where later ones have 112."], "adsorption_energy_eV": {"reaction": "cyclo[C(CH2CH3)CH2CH2CH2CH](g) → cyclo[C(CH2CH3)CH2CH2CH2CH]*", "rev-vdW-DF2": -1.2, "r²SCAN+rVV10": -1.36, "optB88-vdW": -1.31, "RPBE": 0.26, "range": "1.62 eV, 157% of their mean size (0.16 eV without RPBE)", "signs": "differ, but only by RPBE's"}, "formation_energy_eV": {"reaction": "7 CH4(g) → cyclo[C(CH2CH3)CH2CH2CH2CH]* + 8 H2(g)", "rev-vdW-DF2": 4.68, "r²SCAN+rVV10": 5.29, "optB88-vdW": 4.57, "RPBE": 7.05, "range": "2.48 eV, 46% of their mean size (0.72 eV without RPBE)", "signs": "agree"}, "desorption": {"about": "Whole, by detailed balance with an ideal gas, assuming that every collision sticks with no barrier, on 15 sites a nm². It may react sooner. The adsorbate's atoms vibrate harmonically on a rigid slab, with imaginary modes and those under 50 cm⁻¹ raised to that, which understates the entropy of what is loosely bound.", "°C": [200, 300, 400], "rev-vdW-DF2_zero_point_change_on_adsorbing_eV": 0.02, "free_energy_of_adsorption_at_10_Pa_eV": {"rev-vdW-DF2": [0.23, 0.52, 0.81], "r²SCAN+rVV10": [0.06, 0.36, 0.64], "optB88-vdW": [0.12, 0.41, 0.7]}, "log10_rate_constant_per_s": {"rev-vdW-DF2": [6.4, 8.5, 9.9], "r²SCAN+rVV10": [4.6, 7.0, 8.7], "optB88-vdW": [5.2, 7.5, 9.1], "range": [1.8, 1.5, 1.2]}, "unbound_at_this_structure_or_too_weakly_bound_for_a_rate_in": ["RPBE"]}, "in_rev-vdW-DF2": {"bonded": "C to 1 Si (×2)", "bonds_to_the_slab_Å": {"C8–Si(s)": [1.95], "C9–Si(s)": [1.94]}, "own_bonds_Å": {"C1–C5": 1.53, "C5–C8": 1.55, "C8–C9": 1.55, "C9–C11": 1.56, "C11–C14": 1.55, "C8–C17": 1.54, "C14–C17": 1.53}, "bader_charge_e": -1.16, "bader_charges_e": {"C1": 0.02, "C5": 0.04, "C8": -0.57, "C9": -0.61, "C11": 0.03, "C14": 0.04, "C17": 0.02}, "work_function_eV": {"clean": 5.09, "with_it": 4.57}, "largest_move_of_a_slab_atom_Å": 0.38, "wavenumbers_cm-1": "50 64 102 123 143 178 206 221 260 288 334 471 544 609 695 747 795 824 852 883 908 915 990 994 1009 1042 1059 1075 1112 1160 1167 1186 1230 1245 1267 1273 1284 1301 1361 1411 1417 1432 1438 1448 1452 2821 2886 2912 2917 2927 2935 2947 2971 2985 2991 2993 3008", "poses_and_their_eV_above_it_on_the_structures_mesh": [["C to 1 Si (×2)", 0.0], ["C to 1 Si (×2)", 0.03], ["C to 1 Co (×2)", 0.3], ["C to 1 Co (×2)", 0.38]], "structure_Å": "C1 0.00 0.00 3.47; H2 0.31 0.89 4.04; H3 0.00 -0.85 4.17; H4 0.78 -0.19 2.72; C5 -1.37 0.22 2.84; H6 -1.39 1.20 2.32; H7 -2.12 0.33 3.65; C8 -1.86 -0.87 1.85; C9 -3.41 -0.87 1.77; H10 -3.79 0.17 1.88; C11 -3.91 -1.78 2.93; H12 -4.65 -2.51 2.57; H13 -4.41 -1.19 3.71; C14 -2.65 -2.50 3.47; H15 -2.83 -3.57 3.68; H16 -2.31 -2.04 4.41; C17 -1.60 -2.30 2.37; H18 -0.56 -2.46 2.70; H19 -1.79 -3.02 1.56; Si(s) -1.16 -0.56 0.06; Si(s) -3.99 -1.45 0.02"}, "run_times": ["a search for a fragment's poses with the learned potential PET-MAD (109 atoms): 776 s on 16 vCPUs (Intel Xeon).", "relaxations with a learned potential, and not DFT (109 atoms): 47 s on one shared H100.", "rev-vdW-DF2 relaxation of a slab, 6 runs (90 to 109 atoms): 25 to 403 s each on 16 vCPUs (AMD EPYC, Intel Xeon).", "rev-vdW-DF2 single point on a slab, with a search for lower electronic states, 3 runs (90 to 109 atoms): 59 to 470 s each on 16 vCPUs (AMD EPYC, Intel Xeon).", "r²SCAN+rVV10 single point on a slab, with a search for lower electronic states, 2 runs (90 to 109 atoms): 132 to 167 s each on 16 vCPUs (AMD EPYC).", "optB88-vdW single point on a slab, with a search for lower electronic states, 2 runs (90 to 109 atoms): 53 to 154 s each on 16 vCPUs (AMD EPYC, Intel Xeon).", "RPBE single point on a slab, with a search for lower electronic states, 2 runs (90 to 109 atoms): 38 to 47 s each on 16 vCPUs (AMD EPYC).", "rev-vdW-DF2 force constants of an adsorbate by finite differences in the DFT code, 4 runs (109 atoms): 378 to 961 s each on 16 vCPUs (AMD EPYC, Intel Xeon)."]}